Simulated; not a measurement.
{"material": "amorphous Si₀.₉Al₀.₁N₁.₃ on 4H-SiC", "family": "amorphous insulators on GaN and silicon carbide", "design": {"channel": "4H-SiC", "host": "Si", "guest": "Al", "share": 0.1, "nitrogen": 1}, "what": "one cell of amorphous Si₀.₉Al₀.₁N₁.₃", "formula": "Al6N74Si51", "method": "Quenched from the melt with the learned potential PET-MAD, which also gave the vibrations, and relaxed with its cell in r²SCAN (our DFT code). The gap with vibrations is from one snapshot, so its difference from the gap at rest is noisy. A gap is at Γ. It passes over one filled level for every 20 anions, and up to as many empty ones that are spread over fewer than ten atoms. The optical permittivity is from r²SCAN in VASP.", "check_against_measurements": {"summary": "Barriers for holes were compared with 18 photoemission values from three groups, mostly of simple oxides on GaN. A change of insulator within one group's values was 0.63 eV off, against 1.03 eV for predicting no change, but among the metal oxides alone it was hardly better than predicting no change. Barriers for electrons failed the same check (1.6 eV off, no better than no change), and oxynitrides, the interface's own dipole and the other properties are unchecked.", "properties": {"barrier for holes": {"bar": "missed, with an error in a change of 0.63 eV, where 0.5 was allowed and predicting no change gives 1.03", "least_change_taken_as_resolved": "0.65 eV"}}, "failed": {"barrier for electrons": "an error in a change of 1.63 eV, against a bar of 0.50 and 1.60 for predicting no change"}}, "known_limit": "Against 12 measured cases on GaN and SiC, ten of this method's conduction edges were within about 0.8 eV, as often high as low. MgO's was about 3 eV too low, and that of an oxide of Al and Ti 1.5 eV too high. So a change in the barrier for electrons between insulators was no better than predicting none.", "caveats": ["By our own rule, a cell is partly crystallised if its cations' strongest Bragg peak is over half a perfect crystal's. Glassy ones have 0.15 to 0.4 of it, and some lie between.", "The hybrid's gaps of these glasses can miss those of real films by about 2 eV either way. Silica's is 9.9 eV against a measured 8.9 (Afanas'ev and Stesmans, 2000), and MgO's barriers on GaN are 2.3 eV for holes and 0.1 for electrons, against a measured 1.2 and 2.8 (Supardan and colleagues, 2019)."], "quench_ps": 13.8, "partly_crystallised": false, "density_g_cm3": 2.886, "optical_permittivity_zz": 4.115, "gap_ev": {"r2scan": 3.401, "hse06": 4.263, "dielectric_dependent_pbe0": 4.959, "dielectric_dependent_pbe0_with_vibrations": 4.638}, "cations": {"Al": {"anions_around": 4.0, "median_bond_angstrom": 1.927}, "Si": {"anions_around": 3.961, "median_bond_angstrom": 1.736}}, "largest_force_left_ev_angstrom": 0.031, "structure_from_learned_potential": {"lattice_angstrom": [[11.5, 0.0, 0.0], [0.0, 11.5, 0.0], [0.0, 0.0, 11.5]], "sites_fractional": [["Si", 0.5111, 0.4702, 0.1056], ["N", 0.6087, 0.8745, 0.113], ["Si", 0.4052, 0.6157, 0.532], ["Si", 0.1084, 0.4604, 0.2838], ["N", 0.4845, 0.9266, 0.3205], ["N", 0.8379, 0.5347, 0.0518], ["Al", 0.41, 0.3625, 0.5052], ["N", 0.9924, 0.0396, 0.7291], ["N", 0.9338, 0.3422, 0.4765], ["N", 0.6547, 0.5323, 0.422], ["Si", 0.6032, 0.1802, 0.4249], ["Si", 0.3562, 0.5494, 0.2954], ["Si", 0.667, 0.2574, 0.1588], ["N", 0.2956, 0.8715, 0.7499], ["N", 0.2343, 0.4999, 0.2157], ["N", 0.9743, 0.999, 0.0873], ["Si", 0.6809, 0.8905, 0.7812], ["Si", 0.2299, 0.4936, 0.0656], ["N", 0.3887, 0.918, 0.5468], ["N", 0.7404, 0.7681, 0.8413], ["Si", 0.7306, 0.318, 0.7384], ["Si", 0.017, 0.2382, 0.407], ["Si", 0.3029, 0.0188, 0.7692], ["N", 0.3735, 0.6663, 0.8508], ["Si", 0.3674, 0.1024, 0.1027], ["Si", 0.7017, 0.6577, 0.3524], ["Si", 0.334, 0.3108, 0.99], ["N", 0.1506, 0.8856, 0.5375], ["N", 0.7801, 0.1662, 0.1321], ["N", 0.3184, 0.2319, 0.1116], ["Si", 0.5472, 0.9506, 0.0], ["Si", 0.5003, 0.9803, 0.6235], ["N", 0.2475, 0.3084, 0.5362], ["N", 0.3646, 0.7046, 0.28], ["Si", 0.9884, 0.5122, 0.0495], ["N", 0.4476, 0.0562, 0.7436], ["N", 0.6325, 0.9829, 0.8881], ["N", 0.8427, 0.2376, 0.6819], ["N", 0.9149, 0.9451, 0.5125], ["Si", 0.1183, 0.7084, 0.9463], ["N", 0.5209, 0.4717, 0.8375], ["N", 0.5331, 0.0762, 0.5069], ["N", 0.6916, 0.6421, 0.6261], ["N", 0.1106, 0.597, 0.0485], ["N", 0.5971, 0.7079, 0.2644], ["Si", 0.5959, 0.4254, 0.3355], ["Si", 0.8953, 0.1262, 0.0443], ["Si", 0.8386, 0.8794, 0.4029], ["N", 0.0503, 0.5661, 0.3794], ["N", 0.0059, 0.234, 0.0559], ["Si", 0.9605, 0.948, 0.2304], ["Si", 0.4609, 0.5717, 0.9235], ["Si", 0.1203, 0.1047, 0.7686], ["N", 0.9329, 0.1946, 0.2902], ["Al", 0.2165, 0.0335, 0.2868], ["Al", 0.5835, 0.3372, 0.9096], ["Si", 0.2708, 0.8396, 0.5998], ["N", 0.1942, 0.0394, 0.8807], ["N", 0.5821, 0.3421, 0.0685], ["Si", 0.8989, 0.942, 0.6618], ["N", 0.7157, 0.3824, 0.2432], ["Si", 0.0648, 0.3095, 0.9394], ["N", 0.0023, 0.8021, 0.9422], ["N", 0.4559, 0.3004, 0.6564], ["N", 0.0556, 0.2331, 0.8137], ["Al", 0.0947, 0.942, 0.9768], ["Si", 0.7186, 0.0907, 0.8334], ["N", 0.2309, 0.1059, 0.6702], ["N", 0.4951, 0.5159, 0.6036], ["N", 0.5923, 0.8642, 0.6613], ["Si", 0.4181, 0.0076, 0.4336], ["Si", 0.626, 0.7624, 0.5561], ["N", 0.5078, 0.0649, 0.0894], ["Si", 0.222, 0.1588, 0.5279], ["Si", 0.4844, 0.7734, 0.3426], ["N", 0.3775, 0.4716, 0.0235], ["N", 0.8436, 0.1379, 0.9026], ["N", 0.4236, 0.257, 0.889], ["N", 0.7519, 0.1911, 0.4415], ["N", 0.4218, 0.8782, 0.9693], ["Si", 0.009, 0.2795, 0.1971], ["Si", 0.7915, 0.6876, 0.7183], ["N", 0.7394, 0.3927, 0.8635], ["Si", 0.3348, 0.8077, 0.8745], ["N", 0.4849, 0.4819, 0.2475], ["Si", 0.8957, 0.7694, 0.8521], ["Si", 0.8208, 0.4793, 0.1955], ["N", 0.9374, 0.8028, 0.306], ["Si", 0.9522, 0.6627, 0.3252], ["Si", 0.5507, 0.7324, 0.1276], ["N", 0.5538, 0.6079, 0.0385], ["N", 0.7707, 0.9965, 0.7248], ["Si", 0.7942, 0.1313, 0.2963], ["N", 0.9841, 0.4391, 0.9143], ["N", 0.1101, 0.3135, 0.3099], ["Si", 0.0616, 0.9757, 0.471], ["Al", 0.0302, 0.5381, 0.7807], ["N", 0.5035, 0.7211, 0.481], ["Si", 0.4454, 0.433, 0.7184], ["Si", 0.833, 0.4891, 0.9071], ["Si", 0.8126, 0.2863, 0.54], ["N", 0.1431, 0.6438, 0.8148], ["N", 0.8801, 0.6029, 0.8108], ["N", 0.0758, 0.9813, 0.3165], ["N", 0.3014, 0.0957, 0.4067], ["Si", 0.2718, 0.6204, 0.7448], ["N", 0.2845, 0.9866, 0.1489], ["N", 0.0792, 0.1333, 0.4913], ["Si", 0.6418, 0.5115, 0.5683], ["N", 0.0739, 0.4712, 0.6442], ["N", 0.9049, 0.7942, 0.7015], ["N", 0.3952, 0.7453, 0.1588], ["N", 0.7321, 0.7802, 0.4441], ["N", 0.7152, 0.3885, 0.6071], ["Si", 0.3249, 0.8551, 0.0873], ["N", 0.1934, 0.3741, 0.9786], ["N", 0.9814, 0.4373, 0.1834], ["N", 0.2998, 0.6868, 0.6131], ["Al", 0.0088, 0.4732, 0.505], ["N", 0.6307, 0.2119, 0.7951], ["N", 0.3492, 0.5153, 0.437], ["Si", 0.5691, 0.9937, 0.2121], ["N", 0.2978, 0.4725, 0.722], ["Si", 0.476, 0.2016, 0.7623], ["N", 0.8241, 0.9835, 0.2941], ["N", 0.2189, 0.8122, 0.9864], ["Si", 0.2025, 0.4038, 0.6348], ["Si", 0.9251, 0.1649, 0.7779], ["N", 0.8262, 0.5986, 0.2862], ["N", 0.6241, 0.1316, 0.2753], ["N", 0.5353, 0.3134, 0.4129]]}, "structure_after_r2scan": {"lattice_angstrom": [[11.629, 0.002, 0.139], [0.002, 11.252, 0.093], [0.139, 0.093, 11.569]], "sites_fractional": [["Si", 0.5101, 0.4675, 0.1057], ["N", 0.607, 0.8751, 0.11], ["Si", 0.4058, 0.616, 0.5318], ["Si", 0.1109, 0.4603, 0.2824], ["N", 0.4852, 0.9286, 0.3199], ["N", 0.84, 0.5364, 0.0496], ["Al", 0.4123, 0.3606, 0.5068], ["N", 0.9915, 0.0413, 0.7285], ["N", 0.9348, 0.346, 0.4796], ["N", 0.6525, 0.5346, 0.4204], ["Si", 0.6054, 0.1808, 0.4246], ["Si", 0.3554, 0.5471, 0.2961], ["Si", 0.67, 0.2591, 0.1602], ["N", 0.2927, 0.8702, 0.7509], ["N", 0.2391, 0.4983, 0.2131], ["N", 0.9747, 0.9926, 0.0902], ["Si", 0.6787, 0.8879, 0.7787], ["Si", 0.2307, 0.4925, 0.0659], ["N", 0.3868, 0.9191, 0.5488], ["N", 0.7407, 0.7637, 0.836], ["Si", 0.7308, 0.3209, 0.7389], ["Si", 0.016, 0.2427, 0.4068], ["Si", 0.2992, 0.0202, 0.7676], ["N", 0.3711, 0.6641, 0.8518], ["Si", 0.3697, 0.1036, 0.1051], ["Si", 0.7058, 0.661, 0.349], ["Si", 0.3336, 0.3087, 0.9919], ["N", 0.1516, 0.8885, 0.5389], ["N", 0.7837, 0.1678, 0.1342], ["N", 0.3176, 0.234, 0.1175], ["Si", 0.5445, 0.9516, 0.9993], ["Si", 0.4965, 0.9801, 0.6236], ["N", 0.2526, 0.3091, 0.5322], ["N", 0.3671, 0.7052, 0.2815], ["Si", 0.9886, 0.5131, 0.0494], ["N", 0.4442, 0.0536, 0.745], ["N", 0.6298, 0.981, 0.8857], ["N", 0.8416, 0.2381, 0.6843], ["N", 0.9144, 0.9496, 0.5132], ["Si", 0.1177, 0.7071, 0.9443], ["N", 0.5191, 0.4688, 0.835], ["N", 0.5312, 0.0762, 0.5058], ["N", 0.689, 0.6433, 0.627], ["N", 0.1125, 0.5947, 0.0471], ["N", 0.5979, 0.7074, 0.263], ["Si", 0.596, 0.4287, 0.3338], ["Si", 0.8967, 0.1225, 0.0465], ["Si", 0.8407, 0.8787, 0.406], ["N", 0.0603, 0.5588, 0.3747], ["N", 0.0075, 0.2309, 0.0563], ["Si", 0.9617, 0.9381, 0.2359], ["Si", 0.4609, 0.5697, 0.9221], ["Si", 0.118, 0.1051, 0.766], ["N", 0.9308, 0.1981, 0.2937], ["Al", 0.2153, 0.0395, 0.2859], ["Al", 0.5845, 0.3347, 0.9107], ["Si", 0.2683, 0.84, 0.6014], ["N", 0.1897, 0.0395, 0.8779], ["N", 0.5824, 0.3385, 0.0687], ["Si", 0.9, 0.9447, 0.6606], ["N", 0.7143, 0.3864, 0.2399], ["Si", 0.0669, 0.3091, 0.9399], ["N", 0.0009, 0.7995, 0.9356], ["N", 0.4562, 0.297, 0.6586], ["N", 0.0538, 0.2346, 0.8144], ["Al", 0.0903, 0.9407, 0.9758], ["Si", 0.7206, 0.0895, 0.8343], ["N", 0.2291, 0.1071, 0.6678], ["N", 0.4956, 0.5159, 0.6027], ["N", 0.5912, 0.8657, 0.6607], ["Si", 0.418, 0.0089, 0.4333], ["Si", 0.6241, 0.7639, 0.5546], ["N", 0.5086, 0.0677, 0.0895], ["Si", 0.2207, 0.1593, 0.5241], ["Si", 0.4863, 0.7728, 0.3425], ["N", 0.3789, 0.4681, 0.0236], ["N", 0.8432, 0.1344, 0.9051], ["N", 0.4245, 0.2511, 0.8939], ["N", 0.7512, 0.191, 0.4426], ["N", 0.4194, 0.8793, 0.9691], ["Si", 0.009, 0.2785, 0.1967], ["Si", 0.7958, 0.6849, 0.7104], ["N", 0.7399, 0.3943, 0.8637], ["Si", 0.3335, 0.8084, 0.8753], ["N", 0.484, 0.4804, 0.2465], ["Si", 0.8949, 0.7656, 0.8479], ["Si", 0.8231, 0.4868, 0.1966], ["N", 0.9394, 0.8002, 0.3197], ["Si", 0.9445, 0.6553, 0.3706], ["Si", 0.5515, 0.7303, 0.1274], ["N", 0.5513, 0.6075, 0.0351], ["N", 0.7716, 0.9958, 0.7255], ["Si", 0.7969, 0.1319, 0.2982], ["N", 0.9864, 0.4399, 0.9147], ["N", 0.111, 0.3091, 0.3034], ["Si", 0.0608, 0.9752, 0.4692], ["Al", 0.0333, 0.537, 0.7756], ["N", 0.503, 0.7234, 0.4813], ["Si", 0.444, 0.4319, 0.7179], ["Si", 0.8364, 0.4877, 0.9076], ["Si", 0.8141, 0.2867, 0.5396], ["N", 0.1442, 0.643, 0.8142], ["N", 0.8824, 0.5997, 0.805], ["N", 0.0768, 0.9818, 0.3154], ["N", 0.3019, 0.096, 0.4045], ["Si", 0.2721, 0.6184, 0.7454], ["N", 0.2861, 0.9864, 0.1509], ["N", 0.0803, 0.1343, 0.4891], ["Si", 0.6414, 0.5129, 0.5658], ["N", 0.0754, 0.4725, 0.6391], ["N", 0.9077, 0.7946, 0.6984], ["N", 0.3964, 0.7449, 0.1605], ["N", 0.7251, 0.7862, 0.4418], ["N", 0.7138, 0.3882, 0.6065], ["Si", 0.3229, 0.8538, 0.0878], ["N", 0.1953, 0.3726, 0.9776], ["N", 0.9815, 0.4368, 0.1813], ["N", 0.3011, 0.6868, 0.6141], ["Al", 0.9869, 0.4982, 0.51], ["N", 0.6307, 0.2119, 0.7972], ["N", 0.353, 0.5149, 0.4383], ["Si", 0.5705, 0.9954, 0.2106], ["N", 0.2968, 0.4688, 0.7191], ["Si", 0.4771, 0.1991, 0.766], ["N", 0.8257, 0.9827, 0.2955], ["N", 0.217, 0.8121, 0.9881], ["Si", 0.2025, 0.4083, 0.6255], ["Si", 0.9249, 0.1678, 0.7801], ["N", 0.8283, 0.6046, 0.2832], ["N", 0.6258, 0.1338, 0.2744], ["N", 0.5369, 0.3145, 0.4138]]}, "run_times": ["r²SCAN and HSE06 on the channel's crystal in our DFT code (8 atoms): 8 s on 16 vCPUs (Intel Xeon).", "melt, quench and vibrations of the glass with PET-MAD, 6 runs (131 atoms): 1,105 to 1,220 s each on 4 vCPUs (Intel Xeon).", "r²SCAN relaxation of the glass in our DFT code, 6 runs (131 atoms): 86 to 969 s each on 16 vCPUs (AMD EPYC, Intel Xeon).", "levels of the glass in our DFT code, once with HSE06 and twice with dielectric-dependent PBE0, 6 runs (131 atoms): 149 to 343 s each on 16 vCPUs (AMD EPYC, Intel Xeon).", "melt and quench of the insulator on the channel with PET-MAD, 10 runs (307 atoms): 644 to 2,231 s each on 16 vCPUs (AMD EPYC, Intel Xeon).", "r²SCAN relaxation of the stack in our DFT code, 10 runs (403 atoms): 124 to 511 s each on 16 vCPUs (AMD EPYC, Intel Xeon)."]}